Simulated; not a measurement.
{"material": "amorphous Sr₀.₈B₀.₂O₁.₁ on GaN", "family": "amorphous insulators on GaN and silicon carbide", "design": {"channel": "GaN", "host": "Sr", "guest": "B", "share": 0.2, "nitrogen": 0}, "what": "one periodic stack of amorphous Sr₀.₈B₀.₂O₁.₁ and GaN(0001), with two interfaces", "formula": "Ga120Sr40B10H18N120O64", "method": "Quenched from the melt with the learned potential PET-MAD, and partly relaxed in r²SCAN with the channel's inner planes held. The barriers use this stack's line-up, HSE06 edges for the channel, and dielectric-dependent PBE0 edges for the vibrating glass. The channel is two mirrored halves, whose backs are capped with hydrogen and face each other across a gap.", "check_against_measurements": {"summary": "Barriers for holes were compared with 18 photoemission values from three groups, mostly of simple oxides on GaN. A change of insulator within one group's values was 0.63 eV off, against 1.03 eV for predicting no change, but among the metal oxides alone it was hardly better than predicting no change. Barriers for electrons failed the same check (1.6 eV off, no better than no change), and oxynitrides, the interface's own dipole and the other properties are unchecked.", "properties": {"barrier for holes": {"bar": "missed, with an error in a change of 0.63 eV, where 0.5 was allowed and predicting no change gives 1.03", "least_change_taken_as_resolved": "0.65 eV"}}, "failed": {"barrier for electrons": "an error in a change of 1.63 eV, against a bar of 0.50 and 1.60 for predicting no change"}}, "known_limit": "Against 12 measured cases on GaN and SiC, ten of this method's conduction edges were within about 0.8 eV, as often high as low. MgO's was about 3 eV too low, and that of an oxide of Al and Ti 1.5 eV too high. So a change in the barrier for electrons between insulators was no better than predicting none.", "caveats": ["By our own rule, a cell is partly crystallised if its cations' strongest Bragg peak is over half a perfect crystal's. Glassy ones have 0.15 to 0.4 of it, and some lie between.", "The hybrid's gaps of these glasses can miss those of real films by about 2 eV either way. Silica's is 9.9 eV against a measured 8.9 (Afanas'ev and Stesmans, 2000), and MgO's barriers on GaN are 2.3 eV for holes and 0.1 for electrons, against a measured 1.2 and 2.8 (Supardan and colleagues, 2019)."], "quench_ps": 13.8, "partly_crystallised": false, "strongest_bragg_peak_of_the_cations": 0.209, "barriers_ev": {"electrons": 1.44, "holes": 0.524}, "r2scan_gap_at_one_k_point_ev": 1.796, "largest_force_left_ev_angstrom": 0.127, "structure_from_learned_potential": {"lattice_angstrom": [[9.567, 5.524, 0.0], [-9.567, 5.524, 0.0], [0.0, 0.0, 49.968]], "sites_fractional": [["Ga", 0.9957, 0.507, 0.5613], ["Ga", 0.1676, 0.8344, 0.5633], ["Ga", 0.9883, 0.9853, 0.5636], ["Ga", 0.1724, 0.3253, 0.5657], ["Ga", 0.3282, 0.6557, 0.5655], ["Ga", 0.3431, 0.1687, 0.5639], ["Ga", 0.5203, 0.5076, 0.5599], ["Ga", 0.6663, 0.8402, 0.553], ["Ga", 0.502, 0.9976, 0.5652], ["Ga", 0.6643, 0.3333, 0.5526], ["Ga", 0.8111, 0.6501, 0.5605], ["Ga", 0.8414, 0.1781, 0.5654], ["N", 0.1699, 0.6682, 0.5495], ["N", 0.3388, 0.0007, 0.5499], ["N", 0.1642, 0.1549, 0.551], ["N", 0.3407, 0.4949, 0.551], ["N", 0.4929, 0.8287, 0.5495], ["N", 0.4988, 0.3343, 0.5463], ["N", 0.6679, 0.677, 0.5448], ["N", 0.8341, 0.0094, 0.5489], ["N", 0.6688, 0.1663, 0.5499], ["N", 0.8287, 0.4989, 0.5456], ["N", 0.9902, 0.8191, 0.5498], ["N", 0.0086, 0.3393, 0.5508], ["Ga", 0.1677, 0.6677, 0.5105], ["Ga", 0.334, 0.0003, 0.5108], ["Ga", 0.1667, 0.1655, 0.5112], ["Ga", 0.3332, 0.4992, 0.511], ["Ga", 0.4954, 0.832, 0.5095], ["Ga", 0.4971, 0.3326, 0.5079], ["Ga", 0.667, 0.6665, 0.5069], ["Ga", 0.8367, 0.0039, 0.5092], ["Ga", 0.667, 0.1635, 0.5096], ["Ga", 0.8352, 0.5018, 0.5075], ["Ga", 0.9995, 0.8317, 0.5105], ["Ga", 0.0021, 0.3343, 0.5111], ["N", 0.0, 0.5, 0.4967], ["N", 0.1667, 0.8333, 0.4967], ["N", 0.0, 0.0, 0.4967], ["N", 0.1667, 0.3333, 0.4967], ["N", 0.3333, 0.6667, 0.4967], ["N", 0.3333, 0.1667, 0.4967], ["N", 0.5, 0.5, 0.4967], ["N", 0.6667, 0.8333, 0.4967], ["N", 0.5, 0.0, 0.4967], ["N", 0.6667, 0.3333, 0.4967], ["N", 0.8333, 0.6667, 0.4967], ["N", 0.8333, 0.1667, 0.4967], ["Ga", 0.0, 0.5, 0.4576], ["Ga", 0.1667, 0.8333, 0.4576], ["Ga", 0.0, 0.0, 0.4576], ["Ga", 0.1667, 0.3333, 0.4576], ["Ga", 0.3333, 0.6667, 0.4576], ["Ga", 0.3333, 0.1667, 0.4576], ["Ga", 0.5, 0.5, 0.4576], ["Ga", 0.6667, 0.8333, 0.4576], ["Ga", 0.5, 0.0, 0.4576], ["Ga", 0.6667, 0.3333, 0.4576], ["Ga", 0.8333, 0.6667, 0.4576], ["Ga", 0.8333, 0.1667, 0.4576], ["N", 0.1667, 0.6667, 0.4447], ["N", 0.3333, 1.0, 0.4447], ["N", 0.1667, 0.1667, 0.4447], ["N", 0.3333, 0.5, 0.4447], ["N", 0.5, 0.8333, 0.4447], ["N", 0.5, 0.3333, 0.4447], ["N", 0.6667, 0.6667, 0.4447], ["N", 0.8333, 1.0, 0.4447], ["N", 0.6667, 0.1667, 0.4447], ["N", 0.8333, 0.5, 0.4447], ["N", 0.0, 0.8333, 0.4447], ["N", 1.0, 0.3333, 0.4447], ["Ga", 0.1667, 0.6667, 0.4056], ["Ga", 0.3333, 1.0, 0.4056], ["Ga", 0.1667, 0.1667, 0.4056], ["Ga", 0.3333, 0.5, 0.4056], ["Ga", 0.5, 0.8333, 0.4056], ["Ga", 0.5, 0.3333, 0.4056], ["Ga", 0.6667, 0.6667, 0.4056], ["Ga", 0.8333, 1.0, 0.4056], ["Ga", 0.6667, 0.1667, 0.4056], ["Ga", 0.8333, 0.5, 0.4056], ["Ga", 0.0, 0.8333, 0.4056], ["Ga", 1.0, 0.3333, 0.4056], ["N", 0.0, 0.5, 0.3928], ["N", 0.1667, 0.8333, 0.3928], ["N", 0.0, 0.0, 0.3928], ["N", 0.1667, 0.3333, 0.3928], ["N", 0.3333, 0.6667, 0.3928], ["N", 0.3333, 0.1667, 0.3928], ["N", 0.5, 0.5, 0.3928], ["N", 0.6667, 0.8333, 0.3928], ["N", 0.5, 0.0, 0.3928], ["N", 0.6667, 0.3333, 0.3928], ["N", 0.8333, 0.6667, 0.3928], ["N", 0.8333, 0.1667, 0.3928], ["Ga", 0.0, 0.5, 0.3536], ["Ga", 0.1667, 0.8333, 0.3536], ["Ga", 0.0, 0.0, 0.3536], ["Ga", 0.1667, 0.3333, 0.3536], ["Ga", 0.3333, 0.6667, 0.3536], ["Ga", 0.3333, 0.1667, 0.3536], ["Ga", 0.5, 0.5, 0.3536], ["Ga", 0.6667, 0.8333, 0.3536], ["Ga", 0.5, 0.0, 0.3536], ["Ga", 0.6667, 0.3333, 0.3536], ["Ga", 0.8333, 0.6667, 0.3536], ["Ga", 0.8333, 0.1667, 0.3536], ["N", 0.1667, 0.6667, 0.3408], ["N", 0.3333, 1.0, 0.3408], ["N", 0.1667, 0.1667, 0.3408], ["N", 0.3333, 0.5, 0.3408], ["N", 0.5, 0.8333, 0.3408], ["N", 0.5, 0.3333, 0.3408], ["N", 0.6667, 0.6667, 0.3408], ["N", 0.8333, 1.0, 0.3408], ["N", 0.6667, 0.1667, 0.3408], ["N", 0.8333, 0.5, 0.3408], ["N", 0.0, 0.8333, 0.3408], ["N", 1.0, 0.3333, 0.3408], ["H", 0.3333, 1.0, 0.3204], ["H", 0.1667, 0.1667, 0.3204], ["H", 0.3333, 0.5, 0.3204], ["H", 0.5, 0.8333, 0.3204], ["H", 0.6667, 0.6667, 0.3204], ["H", 0.6667, 0.1667, 0.3204], ["H", 0.8333, 0.5, 0.3204], ["H", 0.0, 0.8333, 0.3204], ["H", 1.0, 0.3333, 0.3204], ["Ga", 0.0027, 0.5019, 0.9967], ["Ga", 0.1647, 0.8332, 0.9959], ["Ga", 0.9953, 0.0067, 0.0008], ["Ga", 0.1656, 0.3344, 0.0083], ["Ga", 0.3394, 0.6678, 0.9962], ["Ga", 0.3305, 0.164, 0.0037], ["Ga", 0.4985, 0.5002, 0.0026], ["Ga", 0.6688, 0.8362, 0.9975], ["Ga", 0.4978, 0.995, 0.9982], ["Ga", 0.6612, 0.3303, 0.0024], ["Ga", 0.8263, 0.6627, 0.9961], ["Ga", 0.8309, 0.1651, 0.0018], ["N", 0.1693, 0.6684, 0.0105], ["N", 0.3303, 0.9968, 0.0123], ["N", 0.1653, 0.1664, 0.0144], ["N", 0.3326, 0.5006, 0.0137], ["N", 0.5013, 0.8315, 0.0122], ["N", 0.4968, 0.3323, 0.0153], ["N", 0.6654, 0.667, 0.0122], ["N", 0.8303, 0.0001, 0.0141], ["N", 0.6639, 0.1648, 0.0127], ["N", 0.833, 0.4991, 0.0113], ["N", 0.996, 0.8349, 0.01], ["N", 0.9984, 0.3349, 0.0131], ["Ga", 0.1678, 0.6674, 0.0501], ["Ga", 0.3329, 0.9975, 0.0515], ["Ga", 0.1661, 0.1647, 0.0537], ["Ga", 0.3354, 0.5031, 0.053], ["Ga", 0.5006, 0.8328, 0.0509], ["Ga", 0.5002, 0.3336, 0.0535], ["Ga", 0.6684, 0.6684, 0.0513], ["Ga", 0.8321, 0.9988, 0.0524], ["Ga", 0.6652, 0.1654, 0.052], ["Ga", 0.8343, 0.5012, 0.051], ["Ga", 0.9997, 0.8326, 0.0504], ["Ga", 0.9975, 0.3343, 0.0528], ["N", 0.0, 0.5, 0.0648], ["N", 0.1667, 0.8333, 0.0648], ["N", 0.0, 0.0, 0.0648], ["N", 0.1667, 0.3333, 0.0648], ["N", 0.3333, 0.6667, 0.0648], ["N", 0.3333, 0.1667, 0.0648], ["N", 0.5, 0.5, 0.0648], ["N", 0.6667, 0.8333, 0.0648], ["N", 0.5, 0.0, 0.0648], ["N", 0.6667, 0.3333, 0.0648], ["N", 0.8333, 0.6667, 0.0648], ["N", 0.8333, 0.1667, 0.0648], ["Ga", 0.0, 0.5, 0.104], ["Ga", 0.1667, 0.8333, 0.104], ["Ga", 0.0, 0.0, 0.104], ["Ga", 0.1667, 0.3333, 0.104], ["Ga", 0.3333, 0.6667, 0.104], ["Ga", 0.3333, 0.1667, 0.104], ["Ga", 0.5, 0.5, 0.104], ["Ga", 0.6667, 0.8333, 0.104], ["Ga", 0.5, 0.0, 0.104], ["Ga", 0.6667, 0.3333, 0.104], ["Ga", 0.8333, 0.6667, 0.104], ["Ga", 0.8333, 0.1667, 0.104], ["N", 0.1667, 0.6667, 0.1168], ["N", 0.3333, 1.0, 0.1168], ["N", 0.1667, 0.1667, 0.1168], ["N", 0.3333, 0.5, 0.1168], ["N", 0.5, 0.8333, 0.1168], ["N", 0.5, 0.3333, 0.1168], ["N", 0.6667, 0.6667, 0.1168], ["N", 0.8333, 1.0, 0.1168], ["N", 0.6667, 0.1667, 0.1168], ["N", 0.8333, 0.5, 0.1168], ["N", 0.0, 0.8333, 0.1168], ["N", 1.0, 0.3333, 0.1168], ["Ga", 0.1667, 0.6667, 0.1559], ["Ga", 0.3333, 1.0, 0.1559], ["Ga", 0.1667, 0.1667, 0.1559], ["Ga", 0.3333, 0.5, 0.1559], ["Ga", 0.5, 0.8333, 0.1559], ["Ga", 0.5, 0.3333, 0.1559], ["Ga", 0.6667, 0.6667, 0.1559], ["Ga", 0.8333, 1.0, 0.1559], ["Ga", 0.6667, 0.1667, 0.1559], ["Ga", 0.8333, 0.5, 0.1559], ["Ga", 0.0, 0.8333, 0.1559], ["Ga", 1.0, 0.3333, 0.1559], ["N", 0.0, 0.5, 0.1687], ["N", 0.1667, 0.8333, 0.1687], ["N", 0.0, 0.0, 0.1687], ["N", 0.1667, 0.3333, 0.1687], ["N", 0.3333, 0.6667, 0.1687], ["N", 0.3333, 0.1667, 0.1687], ["N", 0.5, 0.5, 0.1687], ["N", 0.6667, 0.8333, 0.1687], ["N", 0.5, 0.0, 0.1687], ["N", 0.6667, 0.3333, 0.1687], ["N", 0.8333, 0.6667, 0.1687], ["N", 0.8333, 0.1667, 0.1687], ["Ga", 0.0, 0.5, 0.2079], ["Ga", 0.1667, 0.8333, 0.2079], ["Ga", 0.0, 0.0, 0.2079], ["Ga", 0.1667, 0.3333, 0.2079], ["Ga", 0.3333, 0.6667, 0.2079], ["Ga", 0.3333, 0.1667, 0.2079], ["Ga", 0.5, 0.5, 0.2079], ["Ga", 0.6667, 0.8333, 0.2079], ["Ga", 0.5, 0.0, 0.2079], ["Ga", 0.6667, 0.3333, 0.2079], ["Ga", 0.8333, 0.6667, 0.2079], ["Ga", 0.8333, 0.1667, 0.2079], ["N", 0.1667, 0.6667, 0.2207], ["N", 0.3333, 1.0, 0.2207], ["N", 0.1667, 0.1667, 0.2207], ["N", 0.3333, 0.5, 0.2207], ["N", 0.5, 0.8333, 0.2207], ["N", 0.5, 0.3333, 0.2207], ["N", 0.6667, 0.6667, 0.2207], ["N", 0.8333, 1.0, 0.2207], ["N", 0.6667, 0.1667, 0.2207], ["N", 0.8333, 0.5, 0.2207], ["N", 0.0, 0.8333, 0.2207], ["N", 1.0, 0.3333, 0.2207], ["H", 0.3333, 1.0, 0.2411], ["H", 0.1667, 0.1667, 0.2411], ["H", 0.3333, 0.5, 0.2411], ["H", 0.5, 0.8333, 0.2411], ["H", 0.6667, 0.6667, 0.2411], ["H", 0.6667, 0.1667, 0.2411], ["H", 0.8333, 0.5, 0.2411], ["H", 0.0, 0.8333, 0.2411], ["H", 1.0, 0.3333, 0.2411], ["O", 0.9278, 0.931, 0.5977], ["O", 0.0665, 0.1285, 0.7863], ["O", 0.2891, 0.029, 0.7581], ["O", 0.946, 0.5248, 0.5949], ["O", 0.0767, 0.7158, 0.89], ["O", 0.9404, 0.137, 0.925], ["Sr", 0.7499, 0.7226, 0.6774], ["Sr", 0.5748, 0.648, 0.9363], ["O", 0.9753, 0.896, 0.654], ["Sr", 0.9469, 0.72, 0.6181], ["O", 0.7748, 0.1797, 0.7975], ["O", 0.8054, 0.6413, 0.9599], ["Sr", 0.4376, 0.3444, 0.8642], ["O", 0.5935, 0.5845, 0.8504], ["O", 0.4853, 0.4515, 0.9656], ["O", 0.2887, 0.8776, 0.724], ["O", 0.1349, 0.1858, 0.7226], ["Sr", 0.6498, 0.1655, 0.8379], ["O", 0.6095, 0.5376, 0.7081], ["Sr", 0.2317, 0.9634, 0.8739], ["Sr", 0.5509, 0.2309, 0.7703], ["O", 0.8454, 0.1965, 0.6019], ["O", 0.6532, 0.8669, 0.6647], ["B", 0.4817, 0.3265, 0.9655], ["Sr", 0.7361, 0.3213, 0.6945], ["Sr", 0.8317, 0.5976, 0.7328], ["O", 0.1712, 0.4542, 0.8994], ["Sr", 0.1136, 0.8419, 0.6856], ["O", 0.3552, 0.245, 0.6579], ["O", 0.2852, 0.4503, 0.8125], ["B", 0.9633, 0.5488, 0.6639], ["O", 0.5975, 0.3114, 0.9655], ["O", 0.1637, 0.8454, 0.9594], ["Sr", 0.8181, 0.6161, 0.8638], ["O", 0.3634, 0.6417, 0.9614], ["Sr", 0.5733, 0.6624, 0.7449], ["O", 0.3133, 0.6314, 0.6016], ["O", 0.3131, 0.0092, 0.6559], ["O", 0.7997, 0.1533, 0.7024], ["Sr", 0.0326, 0.9619, 0.7524], ["Sr", 0.6641, 0.2496, 0.6179], ["B", 0.3888, 0.9006, 0.8238], ["O", 0.8801, 0.419, 0.6525], ["Sr", 0.3329, 0.8317, 0.6265], ["O", 0.1852, 0.3084, 0.6022], ["Sr", 0.9633, 0.8571, 0.9373], ["O", 0.9136, 0.8412, 0.713], ["B", 0.3168, 0.5263, 0.9], ["O", 0.2486, 0.8488, 0.8292], ["O", 0.3877, 0.4547, 0.9045], ["O", 0.0161, 0.083, 0.9655], ["O", 0.1578, 0.1076, 0.8497], ["O", 0.0041, 0.4905, 0.9606], ["Sr", 0.5481, 0.5089, 0.8053], ["Sr", 0.0184, 0.2262, 0.8252], ["O", 0.4759, 0.1518, 0.8877], ["Sr", 0.3998, 0.3041, 0.7103], ["Sr", 0.1636, 0.0653, 0.6228], ["O", 0.4782, 0.8862, 0.841], ["Sr", 0.4146, 0.4119, 0.6202], ["O", 0.4981, 0.2694, 0.8195], ["Sr", 0.0608, 0.4319, 0.62], ["O", 0.9865, 0.7189, 0.775], ["O", 0.7817, 0.7919, 0.8976], ["O", 0.1674, 0.0544, 0.9122], ["O", 0.9184, 0.5845, 0.6871], ["B", 0.612, 0.2461, 0.8952], ["Sr", 0.6634, 0.0018, 0.9339], ["Sr", 0.5959, 0.7778, 0.8678], ["O", 0.4946, 0.9855, 0.9624], ["Sr", 0.9179, 0.4526, 0.7968], ["O", 0.786, 0.3702, 0.7488], ["O", 0.9691, 0.4244, 0.8439], ["O", 0.6586, 0.5488, 0.589], ["Sr", 0.6262, 0.9133, 0.7932], ["O", 0.6837, 0.2125, 0.9133], ["O", 0.1724, 0.8643, 0.5993], ["B", 0.3472, 0.0104, 0.7346], ["O", 0.1677, 0.532, 0.7837], ["O", 0.8458, 0.1634, 0.965], ["Sr", 0.3575, 0.0442, 0.9365], ["O", 0.4419, 0.9725, 0.7999], ["O", 0.4083, 0.2164, 0.5982], ["Sr", 0.9647, 0.0216, 0.8829], ["O", 0.7092, 0.8543, 0.962], ["Sr", 0.2072, 0.2679, 0.9319], ["Sr", 0.2124, 0.3296, 0.7619], ["Sr", 0.835, 0.1722, 0.7493], ["O", 0.4186, 0.6648, 0.787], ["O", 0.0867, 0.6487, 0.6516], ["Sr", 0.8019, 0.4484, 0.9388], ["O", 0.3881, 0.6709, 0.8972], ["Sr", 0.255, 0.0894, 0.8084], ["O", 0.5414, 0.9945, 0.6007], ["O", 0.8243, 0.1014, 0.8612], ["Sr", 0.5693, 0.9601, 0.7013], ["O", 0.7643, 0.7085, 0.7756], ["O", 0.3489, 0.2086, 0.9659], ["Sr", 0.1949, 0.6619, 0.9345], ["O", 0.639, 0.9184, 0.7463], ["O", 0.466, 0.123, 0.7238], ["O", 0.6839, 0.3788, 0.8837], ["O", 0.4527, 0.3978, 0.7593], ["B", 0.8617, 0.6835, 0.7887], ["Sr", 0.1804, 0.6268, 0.859], ["Sr", 0.9142, 0.3101, 0.8874], ["O", 0.5484, 0.2014, 0.6611], ["B", 0.2917, 0.5517, 0.7958], ["O", 0.8283, 0.6089, 0.812], ["Sr", 0.9527, 0.0626, 0.6902], ["B", 0.4064, 0.1509, 0.6584], ["Sr", 0.7477, 0.9608, 0.6214], ["Sr", 0.245, 0.7824, 0.7722], ["B", 0.9318, 0.1253, 0.9524]]}, "structure_after_r2scan": {"lattice_angstrom": [[9.567, 5.524, 0.0], [-9.567, 5.524, 0.0], [0.0, 0.0, 49.968]], "sites_fractional": [["Ga", 0.9959, 0.5076, 0.5611], ["Ga", 0.1688, 0.8354, 0.5632], ["Ga", 0.9881, 0.9855, 0.5632], ["Ga", 0.1732, 0.3263, 0.5656], ["Ga", 0.3287, 0.6569, 0.5652], ["Ga", 0.3436, 0.1692, 0.5636], ["Ga", 0.5199, 0.5077, 0.56], ["Ga", 0.667, 0.8405, 0.5533], ["Ga", 0.5037, 0.9992, 0.565], ["Ga", 0.6647, 0.3352, 0.5531], ["Ga", 0.8126, 0.6514, 0.5605], ["Ga", 0.8426, 0.1796, 0.5653], ["N", 0.1701, 0.669, 0.5493], ["N", 0.3397, 0.0015, 0.5498], ["N", 0.1645, 0.1555, 0.551], ["N", 0.3412, 0.4958, 0.5508], ["N", 0.4939, 0.8296, 0.5494], ["N", 0.4989, 0.3349, 0.5463], ["N", 0.6685, 0.6772, 0.5451], ["N", 0.8344, 0.0098, 0.5488], ["N", 0.67, 0.1684, 0.5498], ["N", 0.8292, 0.5001, 0.5456], ["N", 0.9915, 0.8202, 0.5496], ["N", 0.0098, 0.3408, 0.5506], ["Ga", 0.1677, 0.6678, 0.5105], ["Ga", 0.3341, 0.0004, 0.5108], ["Ga", 0.1667, 0.1655, 0.5113], ["Ga", 0.3333, 0.4992, 0.5111], ["Ga", 0.4956, 0.8322, 0.5097], ["Ga", 0.4973, 0.3327, 0.508], ["Ga", 0.6671, 0.6666, 0.5071], ["Ga", 0.8366, 0.004, 0.5093], ["Ga", 0.6672, 0.1641, 0.5098], ["Ga", 0.8351, 0.5017, 0.5075], ["Ga", 0.9996, 0.8316, 0.5105], ["Ga", 0.0024, 0.3346, 0.5111], ["N", 0.0, 0.5, 0.4967], ["N", 0.1667, 0.8333, 0.4967], ["N", 0.0, 0.0, 0.4967], ["N", 0.1667, 0.3333, 0.4967], ["N", 0.3333, 0.6667, 0.4967], ["N", 0.3333, 0.1667, 0.4967], ["N", 0.5, 0.5, 0.4967], ["N", 0.6667, 0.8333, 0.4967], ["N", 0.5, 0.0, 0.4967], ["N", 0.6667, 0.3333, 0.4967], ["N", 0.8333, 0.6667, 0.4967], ["N", 0.8333, 0.1667, 0.4967], ["Ga", 0.0, 0.5, 0.4576], ["Ga", 0.1667, 0.8333, 0.4576], ["Ga", 0.0, 0.0, 0.4576], ["Ga", 0.1667, 0.3333, 0.4576], ["Ga", 0.3333, 0.6667, 0.4576], ["Ga", 0.3333, 0.1667, 0.4576], ["Ga", 0.5, 0.5, 0.4576], ["Ga", 0.6667, 0.8333, 0.4576], ["Ga", 0.5, 0.0, 0.4576], ["Ga", 0.6667, 0.3333, 0.4576], ["Ga", 0.8333, 0.6667, 0.4576], ["Ga", 0.8333, 0.1667, 0.4576], ["N", 0.1667, 0.6667, 0.4447], ["N", 0.3333, 1.0, 0.4447], ["N", 0.1667, 0.1667, 0.4447], ["N", 0.3333, 0.5, 0.4447], ["N", 0.5, 0.8333, 0.4447], ["N", 0.5, 0.3333, 0.4447], ["N", 0.6667, 0.6667, 0.4447], ["N", 0.8333, 1.0, 0.4447], ["N", 0.6667, 0.1667, 0.4447], ["N", 0.8333, 0.5, 0.4447], ["N", 0.0, 0.8333, 0.4447], ["N", 1.0, 0.3333, 0.4447], ["Ga", 0.1667, 0.6667, 0.4056], ["Ga", 0.3333, 1.0, 0.4056], ["Ga", 0.1667, 0.1667, 0.4056], ["Ga", 0.3333, 0.5, 0.4056], ["Ga", 0.5, 0.8333, 0.4056], ["Ga", 0.5, 0.3333, 0.4056], ["Ga", 0.6667, 0.6667, 0.4056], ["Ga", 0.8333, 1.0, 0.4056], ["Ga", 0.6667, 0.1667, 0.4056], ["Ga", 0.8333, 0.5, 0.4056], ["Ga", 0.0, 0.8333, 0.4056], ["Ga", 1.0, 0.3333, 0.4056], ["N", 0.0, 0.5, 0.3928], ["N", 0.1667, 0.8333, 0.3928], ["N", 0.0, 0.0, 0.3928], ["N", 0.1667, 0.3333, 0.3928], ["N", 0.3333, 0.6667, 0.3928], ["N", 0.3333, 0.1667, 0.3928], ["N", 0.5, 0.5, 0.3928], ["N", 0.6667, 0.8333, 0.3928], ["N", 0.5, 0.0, 0.3928], ["N", 0.6667, 0.3333, 0.3928], ["N", 0.8333, 0.6667, 0.3928], ["N", 0.8333, 0.1667, 0.3928], ["Ga", 0.0, 0.5, 0.3536], ["Ga", 0.1667, 0.8333, 0.3536], ["Ga", 0.0, 0.0, 0.3536], ["Ga", 0.1667, 0.3333, 0.3536], ["Ga", 0.3333, 0.6667, 0.3536], ["Ga", 0.3333, 0.1667, 0.3536], ["Ga", 0.5, 0.5, 0.3536], ["Ga", 0.6667, 0.8333, 0.3536], ["Ga", 0.5, 0.0, 0.3536], ["Ga", 0.6667, 0.3333, 0.3536], ["Ga", 0.8333, 0.6667, 0.3536], ["Ga", 0.8333, 0.1667, 0.3536], ["N", 0.1667, 0.6667, 0.3408], ["N", 0.3333, 1.0, 0.3408], ["N", 0.1667, 0.1667, 0.3408], ["N", 0.3333, 0.5, 0.3408], ["N", 0.5, 0.8333, 0.3408], ["N", 0.5, 0.3333, 0.3408], ["N", 0.6667, 0.6667, 0.3408], ["N", 0.8333, 1.0, 0.3408], ["N", 0.6667, 0.1667, 0.3408], ["N", 0.8333, 0.5, 0.3408], ["N", 0.0, 0.8333, 0.3408], ["N", 1.0, 0.3333, 0.3408], ["H", 0.3333, 1.0, 0.3204], ["H", 0.1667, 0.1667, 0.3204], ["H", 0.3333, 0.5, 0.3204], ["H", 0.5, 0.8333, 0.3204], ["H", 0.6667, 0.6667, 0.3204], ["H", 0.6667, 0.1667, 0.3204], ["H", 0.8333, 0.5, 0.3204], ["H", 0.0, 0.8333, 0.3204], ["H", 1.0, 0.3333, 0.3204], ["Ga", 0.0034, 0.5018, 0.9968], ["Ga", 0.1646, 0.832, 0.9959], ["Ga", 0.9967, 0.0098, 0.0011], ["Ga", 0.1661, 0.3339, 0.0074], ["Ga", 0.339, 0.668, 0.9962], ["Ga", 0.3316, 0.164, 0.0035], ["Ga", 0.4991, 0.4999, 0.0026], ["Ga", 0.6711, 0.8364, 0.9985], ["Ga", 0.5, 0.9938, 0.9976], ["Ga", 0.662, 0.33, 0.0024], ["Ga", 0.8262, 0.6616, 0.9963], ["Ga", 0.8315, 0.1658, 0.0015], ["N", 0.1694, 0.6681, 0.0108], ["N", 0.3321, 0.9968, 0.0119], ["N", 0.1676, 0.1671, 0.0146], ["N", 0.3332, 0.5005, 0.0135], ["N", 0.5019, 0.8308, 0.0123], ["N", 0.4976, 0.3321, 0.0153], ["N", 0.666, 0.6657, 0.0126], ["N", 0.8321, 0.0024, 0.0145], ["N", 0.6643, 0.1646, 0.0127], ["N", 0.8336, 0.4986, 0.0115], ["N", 0.9963, 0.8363, 0.0098], ["N", 0.9994, 0.3349, 0.0131], ["Ga", 0.1678, 0.6673, 0.0502], ["Ga", 0.3332, 0.9974, 0.0512], ["Ga", 0.1665, 0.1652, 0.0536], ["Ga", 0.3351, 0.5029, 0.0527], ["Ga", 0.5004, 0.8328, 0.0509], ["Ga", 0.5001, 0.3336, 0.0534], ["Ga", 0.6682, 0.668, 0.0514], ["Ga", 0.8323, 0.9994, 0.0525], ["Ga", 0.6652, 0.1652, 0.0518], ["Ga", 0.8343, 0.501, 0.051], ["Ga", 0.9996, 0.8328, 0.0502], ["Ga", 0.9979, 0.3343, 0.0525], ["N", 0.0, 0.5, 0.0648], ["N", 0.1667, 0.8333, 0.0648], ["N", 0.0, 0.0, 0.0648], ["N", 0.1667, 0.3333, 0.0648], ["N", 0.3333, 0.6667, 0.0648], ["N", 0.3333, 0.1667, 0.0648], ["N", 0.5, 0.5, 0.0648], ["N", 0.6667, 0.8333, 0.0648], ["N", 0.5, 0.0, 0.0648], ["N", 0.6667, 0.3333, 0.0648], ["N", 0.8333, 0.6667, 0.0648], ["N", 0.8333, 0.1667, 0.0648], ["Ga", 0.0, 0.5, 0.104], ["Ga", 0.1667, 0.8333, 0.104], ["Ga", 0.0, 0.0, 0.104], ["Ga", 0.1667, 0.3333, 0.104], ["Ga", 0.3333, 0.6667, 0.104], ["Ga", 0.3333, 0.1667, 0.104], ["Ga", 0.5, 0.5, 0.104], ["Ga", 0.6667, 0.8333, 0.104], ["Ga", 0.5, 0.0, 0.104], ["Ga", 0.6667, 0.3333, 0.104], ["Ga", 0.8333, 0.6667, 0.104], ["Ga", 0.8333, 0.1667, 0.104], ["N", 0.1667, 0.6667, 0.1168], ["N", 0.3333, 1.0, 0.1168], ["N", 0.1667, 0.1667, 0.1168], ["N", 0.3333, 0.5, 0.1168], ["N", 0.5, 0.8333, 0.1168], ["N", 0.5, 0.3333, 0.1168], ["N", 0.6667, 0.6667, 0.1168], ["N", 0.8333, 1.0, 0.1168], ["N", 0.6667, 0.1667, 0.1168], ["N", 0.8333, 0.5, 0.1168], ["N", 0.0, 0.8333, 0.1168], ["N", 1.0, 0.3333, 0.1168], ["Ga", 0.1667, 0.6667, 0.1559], ["Ga", 0.3333, 1.0, 0.1559], ["Ga", 0.1667, 0.1667, 0.1559], ["Ga", 0.3333, 0.5, 0.1559], ["Ga", 0.5, 0.8333, 0.1559], ["Ga", 0.5, 0.3333, 0.1559], ["Ga", 0.6667, 0.6667, 0.1559], ["Ga", 0.8333, 1.0, 0.1559], ["Ga", 0.6667, 0.1667, 0.1559], ["Ga", 0.8333, 0.5, 0.1559], ["Ga", 0.0, 0.8333, 0.1559], ["Ga", 1.0, 0.3333, 0.1559], ["N", 0.0, 0.5, 0.1687], ["N", 0.1667, 0.8333, 0.1687], ["N", 0.0, 0.0, 0.1687], ["N", 0.1667, 0.3333, 0.1687], ["N", 0.3333, 0.6667, 0.1687], ["N", 0.3333, 0.1667, 0.1687], ["N", 0.5, 0.5, 0.1687], ["N", 0.6667, 0.8333, 0.1687], ["N", 0.5, 0.0, 0.1687], ["N", 0.6667, 0.3333, 0.1687], ["N", 0.8333, 0.6667, 0.1687], ["N", 0.8333, 0.1667, 0.1687], ["Ga", 0.0, 0.5, 0.2079], ["Ga", 0.1667, 0.8333, 0.2079], ["Ga", 0.0, 0.0, 0.2079], ["Ga", 0.1667, 0.3333, 0.2079], ["Ga", 0.3333, 0.6667, 0.2079], ["Ga", 0.3333, 0.1667, 0.2079], ["Ga", 0.5, 0.5, 0.2079], ["Ga", 0.6667, 0.8333, 0.2079], ["Ga", 0.5, 0.0, 0.2079], ["Ga", 0.6667, 0.3333, 0.2079], ["Ga", 0.8333, 0.6667, 0.2079], ["Ga", 0.8333, 0.1667, 0.2079], ["N", 0.1667, 0.6667, 0.2207], ["N", 0.3333, 1.0, 0.2207], ["N", 0.1667, 0.1667, 0.2207], ["N", 0.3333, 0.5, 0.2207], ["N", 0.5, 0.8333, 0.2207], ["N", 0.5, 0.3333, 0.2207], ["N", 0.6667, 0.6667, 0.2207], ["N", 0.8333, 1.0, 0.2207], ["N", 0.6667, 0.1667, 0.2207], ["N", 0.8333, 0.5, 0.2207], ["N", 0.0, 0.8333, 0.2207], ["N", 1.0, 0.3333, 0.2207], ["H", 0.3333, 1.0, 0.2411], ["H", 0.1667, 0.1667, 0.2411], ["H", 0.3333, 0.5, 0.2411], ["H", 0.5, 0.8333, 0.2411], ["H", 0.6667, 0.6667, 0.2411], ["H", 0.6667, 0.1667, 0.2411], ["H", 0.8333, 0.5, 0.2411], ["H", 0.0, 0.8333, 0.2411], ["H", 1.0, 0.3333, 0.2411], ["O", 0.9263, 0.9283, 0.5971], ["O", 0.1077, 0.1417, 0.7886], ["O", 0.3096, 0.0386, 0.7552], ["O", 0.9448, 0.5235, 0.5947], ["O", 0.0724, 0.6914, 0.887], ["O", 0.9526, 0.1506, 0.9253], ["Sr", 0.7603, 0.741, 0.6777], ["Sr", 0.5664, 0.6523, 0.9367], ["O", 0.9827, 0.9011, 0.6533], ["Sr", 0.9498, 0.7204, 0.6183], ["O", 0.7943, 0.1879, 0.7937], ["O", 0.8067, 0.6365, 0.9602], ["Sr", 0.4579, 0.3412, 0.8639], ["O", 0.6291, 0.5817, 0.8515], ["O", 0.4876, 0.4524, 0.9656], ["O", 0.3168, 0.8906, 0.7211], ["O", 0.1471, 0.204, 0.7242], ["Sr", 0.6851, 0.1825, 0.8361], ["O", 0.6255, 0.5516, 0.7077], ["Sr", 0.2304, 0.9525, 0.875], ["Sr", 0.5668, 0.2443, 0.7689], ["O", 0.8492, 0.2001, 0.6016], ["O", 0.6402, 0.8586, 0.6626], ["B", 0.4836, 0.3274, 0.9654], ["Sr", 0.7419, 0.3256, 0.6933], ["Sr", 0.8492, 0.6101, 0.7311], ["O", 0.1761, 0.4371, 0.8961], ["Sr", 0.1271, 0.8504, 0.6846], ["O", 0.3324, 0.24, 0.6587], ["O", 0.3038, 0.491, 0.8192], ["B", 0.9724, 0.5562, 0.6634], ["O", 0.5989, 0.3113, 0.9657], ["O", 0.1625, 0.84, 0.9595], ["Sr", 0.8491, 0.5758, 0.8566], ["O", 0.3577, 0.6405, 0.9613], ["Sr", 0.5884, 0.6717, 0.7453], ["O", 0.3124, 0.6347, 0.6011], ["O", 0.3281, 0.0206, 0.6552], ["O", 0.8109, 0.1552, 0.6983], ["Sr", 0.053, 0.9755, 0.7529], ["Sr", 0.6692, 0.2561, 0.6175], ["B", 0.4156, 0.9078, 0.8237], ["O", 0.8855, 0.428, 0.6517], ["Sr", 0.3395, 0.8356, 0.6266], ["O", 0.1879, 0.3111, 0.602], ["Sr", 0.9507, 0.8622, 0.9401], ["O", 0.9389, 0.8608, 0.7121], ["B", 0.3208, 0.5165, 0.8978], ["O", 0.2798, 0.8548, 0.8325], ["O", 0.3988, 0.4531, 0.9033], ["O", 0.0242, 0.0966, 0.9663], ["O", 0.1769, 0.1114, 0.8509], ["O", 0.0031, 0.4892, 0.9607], ["Sr", 0.573, 0.5213, 0.8058], ["Sr", 0.0523, 0.2374, 0.8267], ["O", 0.473, 0.1405, 0.8903], ["Sr", 0.4162, 0.3192, 0.71], ["Sr", 0.1637, 0.0654, 0.6218], ["O", 0.5193, 0.9029, 0.8381], ["Sr", 0.4181, 0.4095, 0.6207], ["O", 0.5146, 0.2785, 0.8178], ["Sr", 0.0668, 0.4385, 0.6197], ["O", 0.011, 0.7309, 0.773], ["O", 0.7549, 0.8337, 0.9048], ["O", 0.1574, 0.0372, 0.9131], ["O", 0.932, 0.5924, 0.6869], ["B", 0.6146, 0.2281, 0.8945], ["Sr", 0.6758, 0.9948, 0.9321], ["Sr", 0.5987, 0.7636, 0.8673], ["O", 0.5024, 0.9815, 0.962], ["Sr", 0.9381, 0.4543, 0.7925], ["O", 0.8012, 0.3779, 0.7456], ["O", 0.9625, 0.432, 0.8418], ["O", 0.6567, 0.544, 0.589], ["Sr", 0.6455, 0.9263, 0.7919], ["O", 0.6892, 0.2072, 0.9139], ["O", 0.174, 0.8639, 0.5992], ["B", 0.3705, 0.0231, 0.7319], ["O", 0.1924, 0.5434, 0.7832], ["O", 0.8469, 0.1667, 0.9648], ["Sr", 0.3592, 0.0382, 0.9374], ["O", 0.45, 0.9725, 0.7986], ["O", 0.4072, 0.215, 0.598], ["Sr", 0.9654, 0.0205, 0.8831], ["O", 0.719, 0.8531, 0.9638], ["Sr", 0.2122, 0.2608, 0.9298], ["Sr", 0.2346, 0.3424, 0.7634], ["Sr", 0.8446, 0.1777, 0.7455], ["O", 0.4425, 0.67, 0.7864], ["O", 0.0963, 0.6544, 0.6509], ["Sr", 0.8013, 0.4442, 0.9385], ["O", 0.3839, 0.6606, 0.895], ["Sr", 0.2761, 0.0854, 0.8097], ["O", 0.5451, 0.9982, 0.6004], ["O", 0.8575, 0.1241, 0.8591], ["Sr", 0.5754, 0.9599, 0.7], ["O", 0.7912, 0.7268, 0.7738], ["O", 0.3509, 0.2087, 0.9658], ["Sr", 0.1895, 0.6555, 0.9332], ["O", 0.6491, 0.9239, 0.7443], ["O", 0.488, 0.1386, 0.7213], ["O", 0.69, 0.3459, 0.8783], ["O", 0.4729, 0.4094, 0.759], ["B", 0.8829, 0.6907, 0.7857], ["Sr", 0.1967, 0.617, 0.856], ["Sr", 0.9218, 0.3149, 0.8874], ["O", 0.5486, 0.2383, 0.6593], ["B", 0.3145, 0.5709, 0.7974], ["O", 0.8407, 0.6015, 0.8071], ["Sr", 0.9845, 0.0827, 0.6895], ["B", 0.4041, 0.1639, 0.6579], ["Sr", 0.7503, 0.9652, 0.6214], ["Sr", 0.2682, 0.7927, 0.769], ["B", 0.9402, 0.1383, 0.9525]]}, "definitions": "The barrier for holes is the channel's valence edge less the insulator's, and that for electrons is the insulator's conduction edge less the channel's. By our own rule, the glass's valence edge passes over one filled level for every 20 anions, which in oxides usually puts it 0.2 to 0.7 eV under the highest, and with nitrogen can put it further. Its conduction edge passes over up to as many empty levels that are spread over fewer than ten atoms.", "run_times": ["r²SCAN and HSE06 on the channel's crystal (4 atoms): 11 s on 16 vCPUs (Intel Xeon).", "melt, quench and vibrations of the glass with PET-MAD, 6 runs (105 atoms): 1,417 to 2,398 s each on 4 vCPUs (AMD EPYC).", "r²SCAN relaxation of the glass in the DFT code, 6 runs (105 atoms): 126 to 584 s each on 16 vCPUs (AMD EPYC, Intel Xeon).", "levels of the glass in the DFT code, once with HSE06 and twice with dielectric-dependent PBE0, 6 runs (105 atoms): 237 to 381 s each on 16 vCPUs (AMD EPYC, Intel Xeon).", "melt and quench of the insulator on the channel with PET-MAD, 10 runs (282 atoms): 996 to 1,590 s each on 16 vCPUs (AMD EPYC).", "r²SCAN relaxation of the stack in the DFT code, 10 runs (372 atoms): 498 to 1,105 s each on 16 vCPUs (AMD EPYC, Intel Xeon)."]}